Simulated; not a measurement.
{"formula": "Ba2CuTeO6", "space_group": "C2/m", "property": "altermagnetism and spin splitting", "method": {"name": "r²SCAN", "program": "dft", "known_error": "Its classing of a given order agreed with a second analysis for all 137 antiferromagnets in our tests, so it is as sure as the calculated order and structure."}, "notes": ["The values leave out spin–orbit coupling.", "The remaining notes are on the crystal's structure and ground state.", "r²SCAN can choose the wrong magnetic order, or give one to a crystal that really has none."], "caution": "The crystal's structure or ground state is in some doubt; see the notes after the results.", "structure": {"cell": {"a": 10.268, "b": 5.73, "c": 10.152, "beta": 107.94}, "sites": [["Ba", "4i", 0.1287, 0, 0.3776], ["Ba", "4i", 0.2847, 0, 0.8532], ["Cu", "4i", 0.4058, 0, 0.2155], ["Te", "2a", 0, 0, 0], ["Te", "2d", 0, 0.5, 0.5], ["O", "4i", 0.1797, 0, 0.1305], ["O", "4i", 0.3632, 0, 0.5939], ["O", "8j", 0.0576, 0.2412, 0.8944], ["O", "8j", 0.1026, 0.2718, 0.6329]], "relaxed_in": "r²SCAN", "starting_structure": "a calculated one from the Open Quantum Materials Database"}, "values": {"is_altermagnet": false, "largest_spin_moment_within_a_sphere_μB": 0.64}, "ground_state": {"method": "r²SCAN", "program": "dft", "energy_above_hull_meV_per_atom": 0, "magnetic_order": "antiferromagnetic"}, "notes_on_the_results": {"notes": ["In the calculated order, spins are opposed in all of the Cu–Cu pairs at 5.30 Å and in half at 5.38 Å. The real crystal's pattern can be another.", "It isn't an altermagnet, since a translation takes one spin's atoms to the other's, which makes the two spins' bands the same at every k-point. None of the orders that were searched is one.", "The remaining notes are on the crystal's structure and ground state.", "Without a U, the gap in r²SCAN of a compound with moments on an open d shell can be several times too narrow."]}}